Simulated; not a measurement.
{"formula": "Y5ScN6", "space_group": "C2/m", "property": "point defect", "of": {"defect": "Sc on Y's site", "site": ["Y", "4h", 0, 0.1669, 0.5]}, "method": {"name": "HSE06 supercell at one k-point, with the atoms held where r²SCAN left them after a search in PBEsol, and corrected for its size", "program": "VASP 6.6.1, with our DFT code for the band gap and the permittivities, and pydefect 0.10.1 for the correction"}, "notes": ["VASP then ran HSE06 on one of the defect's structures and on the perfect cell, with the atoms held. Those are the states that were stable in r²SCAN or might become so, with any other spin that lay lowest in PBEsol but that neither of the two could hold, and the hybrid hasn't tested any other charge. The valence-band top is the perfect cell's highest level, moved by r²SCAN's step from its k-point to the true top, and the gap of 1.1 eV is HSE06's by our DFT code.", "Where Sc has a partly filled d or f shell, its levels are less sure, since its structures and spins come from semilocal functionals, and a hybrid too can misplace such a shell.", "An electron that might trap itself beside it wasn't sought. Only the nearest neighbours are listed, so longer bonds may be left out."], "values": {"host_band_gap_eV": 1.07, "stable_charges": [0], "transition_levels": []}, "structure": {"cell": {"a": 5.923, "b": 10.26, "c": 5.92, "beta": 109.47}, "sites": [["Y", "2a", 0, 0, 0], ["Y", "4g", 0, 0.335, 0], ["Y", "4h", 0, 0.1669, 0.5], ["Sc", "2d", 0, 0.5, 0.5], ["N", "4i", 0.2568, 0, 0.7452], ["N", "8j", 0.2443, 0.3375, 0.7455]], "relaxed_in": "r²SCAN", "starting_structure": "a calculated one from the Alexandria database"}, "ground_state": {"method": "r²SCAN", "program": "our DFT code", "energy_above_hull_meV_per_atom": 35, "magnetic_order": "none"}, "notes_on_the_results": {"notes": ["Charges from +2 to −2 were calculated, in a supercell of 60 atoms whose images lie 9.7 Å apart. There, at one mean-value k-point, away from Γ, VASP relaxed 19 defect structures with PBEsol, and then, with r²SCAN, the best at each charge that the defect held. A relaxation stops, often at its first step in the second functional, once it is predicted to gain under 4 meV more in the first or 8 meV in the second, and that gain is counted. One that runs out of steps may have up to 50 meV left. The size correction (after Kumagai and Oba) uses a static permittivity of 94 to 135 by axis. Of three sites it is on the one that is lowest at a charge of 0, by 0.01 and 0.02 eV in PBEsol. Its other charges were started only there, and on another site its levels may differ.", "The defect is neutral at every Fermi level, with no level found in the gap. No positive state was found to be stable in the gap. No negative state was found to be stable in the gap.", "Counting from the valence-band top, the study from r²SCAN's energies, in the same gap, has no level in the gap.", "At a charge of 0, it has 6 N at 2.34 to 2.37 Å, where Y had 6 N at 2.42 Å.", "The remaining notes are on the crystal's structure and ground state.", "At its size, the gap in r²SCAN is typically 20 to 40% too narrow, by our tests, and can be under half the real one."], "on_the_method": {"known_error": "This sort of defect wasn't checked systematically, but donors' levels deeper than 0.1 eV were 0.3 eV from measured ones on average, and anion vacancies' 0.5 eV."}}, "run_times": {"this_property": ["Our DFT code, r²SCAN single point (12 atoms, 4×4×4 k-mesh): 7 s on 4 vCPUs (AMD EPYC).", "Our DFT code, HSE06 single point with band energies (12 atoms, 100 k-points, bands at 5 k-points): 63 s on 16 vCPUs (AMD EPYC).", "Our DFT code, r²SCAN single point with band energies (12 atoms, 5×5×5 k-mesh, bands at 4 k-points): 13 s on 4 vCPUs (AMD EPYC).", "Our DFT code, r²SCAN DFPT Γ-point phonons, permittivity and Born charges with their ground state (12 atoms, 135 k-points, 525-point k-mesh for the density and further k-points of its own for the field's response): 1.7 min on 16 vCPUs (AMD EPYC).", "pydefect, finite-size charge corrections, 16 runs: 2 s each on 4 vCPUs (Intel Xeon), summing to 32 s.", "Its runs, timed or not, include those on the perfect crystal, and the semilocal search for the defect's structures."]}}